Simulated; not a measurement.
{"film": "amorphous In–Ga oxide (In:Ga = 1:1)", "defect": "an oxygen vacancy", "method": "Plane-wave PAW DFT in VASP 6.6.1, with the potentials In_d, Ga_d_GW, Zn, O and H, at 450 eV, in a periodic amorphous cell of about 72 metal atoms, made self-consistent at the one k-point (¼, ¼, ¼). Each run begins with a rough one in PBEsol, which in a charged cell gives a BRMIX warning, as it starts from neutral atoms. Every run is a single point at a structure that r²SCAN relaxed in our DFT code, in a cell that a learned potential had quenched. A defect's structure is a minimum from a search about one site. It needn't be the lowest there, nor its charge the stable one. The cell has one defect for about 100 O, and a uniform background cancels any charge. Its O are matched to the perfect film's by the least movement, which also names any vacant site, and a distance from the defect is from the nearest of that site and its H. The O K edge is the absorption of X-rays by one O's 1s electron, in the dipole approximation, as the mean of three polarisations. The cell is made self-consistent, without spin, with a whole 1s electron or half of one taken from that O and from the cell, in the meta-GGA r²SCAN or LAK. With that density held, the empty levels are found at four special k-points. A line's energy is its level, plus the cost in total energy of the whole hole in the same functional, plus one constant for each method, which puts crystalline ZnO's highest peak at 537.6 eV, the median of seven published spectra, which span 1.1 eV. Lines are Gaussians, 1 eV wide at half height, and there are no vibrations or excitations of a second electron. Everything is for 528 to 548 eV. The edge is where the cross-section first reaches 0.25 Mb, the mean energy is weighted by it, and a peak is a maximum that stands out by 3% of the highest. An initial-state shift is the depth of r²SCAN's 1s level with no hole, less the mean in the perfect cell. For that, the levels of the half of the atoms that lie furthest from the defect are aligned with the perfect cell's. The O is the hydroxyl's, or at a vacancy the one within 4 Å whose level the vacancy changes most, up or down. It's compared with the O at the same site of the perfect film. A film's spectrum would be the mean over all its O. In, Ga and Zn count as bonded to O within 2.65, 2.35 and 2.5 Å, and to H within 2.45, 2.2 and 2.25, and H to O within 1.3.", "film's_making": "The film is modelled by 8 cubic, periodic and stoichiometric cells of 180 atoms, with no surface and no hydrogen of their own. A learned potential cooled each from a melt, at 10 K/ps from 1,900 to 700 K, at no pressure. r²SCAN relaxed the cells to zero pressure, though a cube keeps a shear stress of about 1 GPa, and aged them: it put a vacancy (neutral, and +2) or a proton at each O, or a hydride beside each metal atom, relaxed, undid that and relaxed again, and kept any form that was over 0.04 eV lower with no O–O or metal–metal bond. A wider search can still find lower ones. A sputtered or ALD film isn't made so, and its structure may differ.", "known_errors": "At three sites in r²SCAN with a whole hole, a 3×3×3 mesh in place of the four k-points changed the cross-section by 1% on average, and moved the edge and peaks by at most 0.1 eV, though a faint peak can come or go. No larger cell was tried, and no second code has repeated a spectrum.", "lab_check": "Six measured peaks of crystalline β-Ga₂O₃, In₂O₃ and Mg(OH)₂ were compared with our nearest ones. On the scale that we had fixed beforehand, from the highest peaks of ZnO and MgO, r²SCAN's with a whole hole were 1.0 eV off on average, or 30% of the peaks' spacing, which misses our bar of 15%. That matched different peaks of MgO, so after seeing the spectra we set the scale here on ZnO alone. On it the miss is 0.5 eV (15%) with a whole hole in either functional, which is no fresh test. Half a hole does as well on the oxides, but gives no separate first peak in the hydroxide. The heights weren't checked, and we found no measured spectrum of a film like these or of a defect.", "series": "O K edges: oxygen vacancies in amorphous In–Ga oxide (In:Ga = 1:1)", "cell": {"name": "cell 6, site 109", "atoms_with_no_defect": "In36 Ga36 O108", "side_Å": 13.23, "film's_density_g/cm³": 6.02}, "charge": "0", "metals_about_the_vacant_site_in_the_perfect_film": "InGa2", "atoms_within_4_Å_of_the_defect_or_described_below,_by_their_numbers_in_this_cell,_xyz_in_Å": "the vacant site: 0.00 0.00 0.00; Ga 48: 1.27 -0.20 0.69; Ga 63: -0.97 0.98 0.98; O 128: 1.71 -0.62 -1.11; In 12: -0.09 -0.87 -2.17; O 120: -0.21 1.35 -2.11; O 173: -2.15 -0.48 1.50; O 75: 1.64 -1.85 1.56; O 74: -2.37 1.84 -0.14; O 162: -0.08 3.10 0.33; O 89: -1.61 -2.43 -1.27; O 93: 3.22 0.13 1.02; O 169: -1.25 1.75 2.67; O 83: 1.36 0.05 3.18; In 4: -2.92 -1.92 0.33; In 31: 0.87 3.08 -1.60; O 166: -1.70 -0.30 -3.41; Ga 64: -1.77 3.54 -0.39; Ga 56: -1.53 1.58 -3.33", "O": "atom 128", "is": "the most changed O within 4 Å", "neighbours_(and_how_many_O_each_metal_has)": "Ga at 1.90 Å (3 O), In at 2.10 Å (6 O), In at 2.17 Å (6 O)", "from_the_defect_Å": 2.13, "in_the_perfect_film": "Ga at 1.88 Å (4 O), Ga at 2.00 Å (6 O), In at 2.27 Å (6 O), In at 2.43 Å (6 O)", "moved_from_there_Å": 0.69, "initial-state_shift_in_r²SCAN_eV": -0.42, "of_which_the_change_from_the_perfect_film_eV": -0.32, "absorption_in_the_perfect_film": {"cross-section_in_Mb_at_every_0.5_eV_from_528_eV": {"r²SCAN, whole hole": "0.00 0.00 0.00 0.00 0.00 0.01 0.02 0.08 0.21 0.45 0.74 1.01 1.03 0.79 0.65 0.65 0.65 0.66 0.76 0.87 0.88 0.85 0.80 0.71 0.65 0.62 0.61 0.59 0.55 0.49 0.43 0.39 0.36 0.37 0.33 0.29 0.28 0.28 0.29 0.29 0.30", "r²SCAN, half a hole": "0.00 0.00 0.00 0.00 0.01 0.02 0.05 0.12 0.26 0.45 0.71 0.92 0.89 0.73 0.66 0.74 0.73 0.71 0.84 1.01 1.04 1.01 0.97 0.94 0.87 0.79 0.74 0.72 0.72 0.66 0.57 0.50 0.49 0.45 0.39 0.36 0.35 0.35 0.35 0.34 0.34", "LAK, whole hole": "0.00 0.00 0.00 0.00 0.00 0.01 0.03 0.09 0.24 0.47 0.75 0.98 0.94 0.73 0.63 0.62 0.61 0.65 0.77 0.87 0.85 0.78 0.74 0.68 0.63 0.60 0.57 0.56 0.54 0.50 0.43 0.39 0.36 0.36 0.33 0.28 0.27 0.28 0.29 0.28 0.28"}, "peaks_in_eV_(and_Mb)": {"r²SCAN, whole hole": "533.8 (1.07), 537.8 (0.89)", "r²SCAN, half a hole": "533.7 (0.94), 535.7 (0.75), 537.9 (1.05)", "LAK, whole hole": "533.7 (1.01), 537.6 (0.88)"}, "edge_eV": {"r²SCAN, whole hole": 532.1, "r²SCAN, half a hole": 531.98, "LAK, whole hole": 532.04}, "mean_energy_eV": {"r²SCAN, whole hole": 538.62, "r²SCAN, half a hole": 538.98, "LAK, whole hole": 538.62}}, "absorption_with_the_defect": {"cross-section_in_Mb_at_every_0.5_eV_from_528_eV": {"r²SCAN, whole hole": "0.00 0.00 0.00 0.00 0.03 0.08 0.22 0.43 0.58 0.67 0.77 0.73 0.58 0.50 0.51 0.56 0.62 0.64 0.69 0.73 0.69 0.69 0.75 0.80 0.80 0.72 0.65 0.57 0.46 0.40 0.35 0.30 0.29 0.31 0.33 0.34 0.33 0.32 0.31 0.30 0.31", "r²SCAN, half a hole": "0.00 0.00 0.01 0.03 0.07 0.14 0.29 0.48 0.60 0.74 0.88 0.77 0.60 0.55 0.58 0.63 0.67 0.75 0.81 0.76 0.69 0.75 0.85 0.96 0.97 0.97 0.92 0.75 0.61 0.52 0.43 0.37 0.36 0.38 0.39 0.37 0.37 0.36 0.34 0.34 0.35", "LAK, whole hole": "0.00 0.00 0.00 0.01 0.03 0.10 0.26 0.45 0.56 0.64 0.74 0.70 0.55 0.49 0.51 0.58 0.61 0.62 0.67 0.70 0.65 0.65 0.71 0.76 0.76 0.69 0.64 0.57 0.46 0.39 0.34 0.30 0.29 0.31 0.32 0.32 0.32 0.31 0.30 0.29 0.31"}, "peaks_in_eV_(and_Mb)": {"r²SCAN, whole hole": "533.1 (0.78), 537.5 (0.73), 539.7 (0.81), 545.5 (0.34)", "r²SCAN, half a hole": "533.0 (0.88), 537.1 (0.81), 539.8 (0.98), 544.8 (0.39)", "LAK, whole hole": "533.1 (0.74), 537.4 (0.71), 539.7 (0.77), 545.4 (0.33)"}, "edge_eV": {"r²SCAN, whole hole": 531.09, "r²SCAN, half a hole": 530.9, "LAK, whole hole": 530.99}, "mean_energy_eV": {"r²SCAN, whole hole": 538.44, "r²SCAN, half a hole": 538.56, "LAK, whole hole": 538.42}}, "change_from_the_perfect_film_eV": {"edge": {"r²SCAN, whole hole": -1.01, "r²SCAN, half a hole": -1.08, "LAK, whole hole": -1.05}, "mean energy": {"r²SCAN, whole hole": -0.19, "r²SCAN, half a hole": -0.42, "LAK, whole hole": -0.21}}, "run_times": ["r²SCAN ground state, with core levels and field gradients, in VASP, 2 runs (179 to 180 atoms): 664 to 756 s each on 16 vCPUs (AMD EPYC).", "r²SCAN single point with a core hole, and its absorption at that density, in VASP, 2 runs (179 to 180 atoms): 2,145 to 2,776 s each on 16 vCPUs (AMD EPYC).", "r²SCAN single point with half a core hole, and its absorption at that density, in VASP, 2 runs (179 to 180 atoms): 3,381 to 3,414 s each on 16 vCPUs (AMD EPYC).", "LAK single point with a core hole, and its absorption at that density, in VASP, 2 runs (179 to 180 atoms): 3,377 to 3,733 s each on 16 vCPUs (AMD EPYC).", "LAK ground state, with core levels and field gradients, in VASP, 2 runs (179 to 180 atoms): 1,469 to 1,495 s each on 16 vCPUs (AMD EPYC)."]}